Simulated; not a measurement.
{"formula": "K2CrO4", "space_group": "Pnma", "property": "the optical frequencies, with the atoms that move in each", "method": {"name": "lattice dynamics at Γ, starting from the crystal as relaxed in AM05", "program": "VASP 6.6.1", "run_in": "AM05", "as_run": ["VASP calculated the vibrations at Γ from displacements in AM05, for the relaxed crystal."], "in_general": "The harmonic frequencies at the zone centre of the primitive cell are calculated in the ground state's own method and magnetic order, for a metal or an insulator. They leave out the longitudinal shift, anharmonicity and the rest of the zone, so they can't show that a crystal is stable. Against 15 or more crystals' measurements, r²SCAN's and HSE06's highest frequency was typically 2 or 3% off, more if soft. Our DFT code gives the force constants, or VASP the forces on displaced atoms, from which our own scripts take them. The scripts impose the crystal's symmetry and the acoustic sum rule, and find the modes."}, "notes": ["VASP calculated the vibrations at Γ from displacements in AM05, for the relaxed crystal."], "caution": "Some of these results are doubtful; see the notes after them.", "values": {"lowest_optical_vibration_at_Γ_in_cm⁻¹": -30, "highest_vibration_at_Γ_without_the_longitudinal_shift_in_cm⁻¹": 953}, "structure": {"cell": {"a": 7.699, "b": 5.967, "c": 10.52}, "sites": [["K", "4c", 0.0061, 0.25, 0.1994], ["K", "4c", 0.3332, 0.25, 0.9239], ["Cr", "4c", 0.2743, 0.25, 0.5784], ["O", "4c", 0.1956, 0.25, 0.4325], ["O", "4c", 0.4866, 0.25, 0.5742], ["O", "8d", 0.2044, 0.0247, 0.6525]], "relaxed_in": "AM05", "starting_structure": "a measured one from the Crystallography Open Database"}, "notes_on_the_results": {"notes": ["Optical vibrations at Γ in cm⁻¹, each with the element that has the largest share of its kinetic energy: 30i (55% O), 16 (87% O), 31 (65% O), 34 (88% O), 45 (61% O), 48 (43% K), 51 (64% O), 54 (70% K), 56 (50% K), 60 (62% O), 69 (79% K), 70 (80% K), 73 (78% O), 76 (40% K), 79 (61% K), 84 (47% O), 85 (40% K), 85 (47% O), 87 (61% K), 90 (54% O), 95 (72% K), 98 (85% O), 98 (46% K), 99 (51% O), 100 (57% K), 104 (45% K), 104 (50% O), 106 (58% O), 107 (46% K), 109 (67% K), 111 (52% O), 119 (88% K), 120 (65% K), 120 (53% O), 124 (73% K), 125 (63% K), 127 (50% K), 130 (73% K), 134 (68% K), 140 (73% K), 140 (73% K), 143 (56% K), 144 (72% K), 156 (95% K), 157 (94% K), 340 (100% O), 342 (99% O), 346 (99% O), 346 (100% O), 348 (100% O), 350 (100% O), 351 (100% O), 356 (99% O), 383 (76% O), 386 (76% O), 388 (77% O), 389 (78% O), 389 (76% O), 389 (79% O), 391 (78% O), 396 (79% O), 399 (80% O), 400 (78% O), 401 (81% O), 404 (78% O), 886 (79% O), 887 (93% O), 888 (96% O), 890 (96% O), 898 (86% O), 903 (65% O), 904 (65% O), 905 (65% O), 905 (72% O), 907 (65% O), 910 (70% O), 921 (70% O), 935 (66% O), 937 (68% O), 948 (66% O), 953 (68% O). In a polar crystal these are the transverse frequencies.", "An imaginary frequency means that in AM05 the crystal would distort along that vibration. Moving the atoms along the vibration at 30i cm⁻¹ would lower the space group to P2_12_12_1.", "By site, the lowest vibration's kinetic energy is 35% O2, 22% K2, 19% O3, 12% Cr and 11% K1.", "With an imaginary vibration, no element's frequency in step with its copies is given, nor the root mean square of all."], "on_the_method": {"caveats": ["An imaginary frequency means that in AM05 the crystal would distort along that vibration."]}}, "run_times": {"this_calculation": ["VASP, AM05 forces in one displaced cell for Γ phonons, 26 runs (28 atoms, 24 k-points): 2.9 to 8.1 min each on 16 vCPUs, summing to 2.2 h."]}}